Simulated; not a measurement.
{"formula": "PtS2", "space_group": "P-3m1", "property": "point defect", "of": {"defect": "Pt vacancy"}, "method": {"name": "HSE06 supercell at one k-point, with the atoms held where r²SCAN+rVV10 left them after a search in PBEsol, and corrected for its size", "program": "VASP 6.6.1, with our DFT code for the band gap and the permittivities, our DFT code for the step to the valence-band top, and pydefect 0.10.1 for the correction", "known_error": "This sort of defect wasn't checked systematically, but donors' levels deeper than 0.1 eV were 0.3 eV from measured ones on average, and anion vacancies' 0.5 eV. Any check of this hybrid's levels against measurement, here or in the notes, used r²SCAN's step from the supercell's highest filled level to the valence-band top. None was repeated with the hybrid's own step, which is used here. That step is calculated in our DFT code, and is taken to be the same in VASP."}, "notes": ["Charges from +2 to −4 were calculated, in a supercell of 54 atoms whose images lie 10.7 Å apart. There, at one mean-value k-point, away from Γ, VASP relaxed 41 defect structures with PBEsol, and then, with r²SCAN+rVV10, the best at each charge that the defect held. A relaxation stops, often at its first step in the second functional, once it is predicted to gain under 4 meV more in the first or 8 meV in the second, and that gain is counted. One that runs out of steps may have up to 50 meV left. The size correction (after Kumagai and Oba) uses a static permittivity of 9.8 to 19.3 by axis."], "caution": "Some of these results are doubtful; see the notes after them.", "values": {"host_band_gap_eV": 1.22, "stable_charges": [2, 0, -1, -2], "transition_levels": [{"charges": "+2/0", "above_valence_band_eV": null, "below_conduction_band_eV": null}, {"charges": "0/-1", "above_valence_band_eV": null, "below_conduction_band_eV": null}, {"charges": "-1/-2", "above_valence_band_eV": null, "below_conduction_band_eV": null}]}, "structure": {"cell": {"a": 3.552, "c": 5.128}, "sites": [["Pt", "1a", 0, 0, 0], ["S", "2d", "1/3", "2/3", 0.2391]], "relaxed_in": "r²SCAN+rVV10", "starting_structure": "a calculated one from the Open Quantum Materials Database"}, "ground_state": {"method": "r²SCAN+rVV10", "program": "our DFT code", "energy_above_hull_meV_per_atom": 0, "magnetic_order": "none"}, "notes_on_the_results": {"notes": ["VASP then ran HSE06 on eight of the defect's structures and on the perfect cell, with the atoms held. Those are the states that were stable in r²SCAN or might become so, and the hybrid hasn't tested any other charge. The valence-band top is the perfect cell's highest level, moved by HSE06's own step from its k-point to the true top, and the gap of 1.2 eV is HSE06's by our DFT code. These values leave out spin–orbit coupling, which widens the ground state's gap by 0.05 eV. The step from the perfect cell's highest filled level to the valence-band top is 0.23 eV, by two HSE06 runs in our DFT code on r²SCAN+rVV10's structures: the perfect supercell at its one k-point, and the crystal's own cell on a k-mesh. Having only one k-point shifts that level, usually downwards through the exact exchange, and counting the step from it cancels that error.", "A carrier that is widely spread in r²SCAN isn't shown to be localised in the hybrid. In so small a cell its exchange with itself and the size correction then make its level too deep, so that isn't settled.", "A hybrid can put a charge's structures and spins in another order than r²SCAN+rVV10 does, and tends to favour bonds between anions. So any other one that r²SCAN+rVV10 had relaxed was to be repeated too, if by r²SCAN+rVV10's differences of energy it would come within 0.2 eV of being stable in HSE06, or within 0.8 eV where it has more such bonds than r²SCAN+rVV10's choice. That added two runs, at a charge of −1 and −2. For the charge of −1, a state with three more such bonds lies 0.17 eV below the first one that HSE06 ran, and takes its place. r²SCAN+rVV10 had put it 0.16 eV above its own choice.", "As the Fermi level rises through the gap, the defect's charge goes from +2 to 0, then −1, then −2. (0/−1) isn't settled, and came out 0.74 eV above the valence-band top and 0.48 eV below the conduction-band bottom. (−1/−2) isn't settled, and came out 0.95 eV above the valence-band top and 0.27 eV below the conduction-band bottom.", "At a charge of −2, its 6 nearest S (at first 2.39 Å away) move by up to 0.3 Å outwards and 0.5 Å inwards, and two S have formed a bond of 2.14 Å. At a charge of −1, with one unpaired electron and 80% of the atoms' spin on two Pt and four S, one S atom nearby moves 2.1 Å, into the empty site, and then has 5 S at 2.38 to 2.80 Å. At a charge of 0, one S atom nearby moves 2.1 Å, into the empty site, and then has 5 S at 2.36 to 2.69 Å. At a charge of +2, its 6 nearest S (at first 2.39 Å away) move by up to 0.6 Å outwards and 0.5 Å inwards, and 8 atoms have between them formed 4 S–S bonds of 2.14 to 2.29 Å.", "At a charge of +1, HSE06 leaves a force of 0.7 eV/Å, net of any in the perfect cell, on an atom of a localised state that misses being stable by 0.31 eV, so that state might gain up to some tenths of an eV by relaxing.", "At a charge of −2 or above, the vacancy's holes can bond the anions around it in many ways. So further starting structures brought those anions together, or moved one towards the empty site. The most promising new structures, if any, were also relaxed in r²SCAN+rVV10, and count where it finds them clearly lower. A still lower one isn't ruled out. That near the valence-band top, and at so high a charge, (+2/0) may not lie in the gap at all, given the error of the correction for the cell's size. That near the conduction-band bottom, and at so high a charge, (−1/−2) may not lie in the gap at all, given the error of the correction for the cell's size.", "At a charge of −1 and 0 it has in effect become S on Pt's site beside a vacancy of S. No barrier to that change was calculated, so a plain vacancy may persist, with other levels. Only the nearest neighbours are listed, so longer bonds may be left out.", "At one or more charges, the potentials at the distant atoms, on which the correction for the supercell's size is aligned, disagree among themselves. So that correction is unusually uncertain there, and the values that it's likeliest to spoil aren't given.", "The remaining notes are on the crystal's structure and ground state.", "The crystal's relaxation began in space group C2/m with 3 atoms in the primitive cell, and ended within 0.03 Å of the higher symmetry of space group P-3m1.", "At its size, the gap in r²SCAN+rVV10 is typically 20 to 40% too narrow, by our tests, and can be under half the real one."]}, "run_times": {"this_property": ["Our DFT code, r²SCAN single point, 2 runs (3 atoms): 4 s (240 k-points) and 8 s (864 k-points) on 4 vCPUs.", "Our DFT code, r²SCAN single point with band energies, 3 runs (3 atoms, 450 k-points): from 4 s (bands at 47 k-points) to 7 s (bands at 232 k-points) on 4 vCPUs, summing to 15 s.", "Our DFT code, HSE06 single point with band energies (3 atoms, 288 k-points, bands at 3 k-points): 12 s on 16 vCPUs (AMD EPYC).", "Our DFT code, HSE06 single point (3 atoms, 288 k-points): 9 s on 16 vCPUs (Intel Xeon).", "Our DFT code, r²SCAN single point with band energies (3 atoms, 384 k-points, bands at 4 k-points): 4 s on 4 vCPUs (Intel Xeon).", "Our DFT code, r²SCAN DFPT Γ-point phonons, permittivity and Born charges with their ground state (3 atoms, 450 k-points, 1,323-point k-mesh for the density and further k-points of its own for the field's response): 48 s on 4 vCPUs (Intel Xeon).", "pydefect, finite-size charge corrections, 53 runs: 2 to 5 s each on 4 vCPUs, summing to 2.4 min.", "Our DFT code, HSE06 single point of the perfect supercell for the step to the valence-band top (54 atoms, 1 k-point): 7 s on 16 vCPUs (Intel Xeon).", "Our DFT code, HSE06 single point with band edges for the step to the valence-band top (3 atoms, 320 k-points): 3 s on 16 vCPUs (Intel Xeon).", "Its runs, timed or not, include those on the perfect crystal, and the semilocal search for the defect's structures."]}}